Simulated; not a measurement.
{"formula": "Ag3TaS4", "space_group": "P-43m", "property": "point defect", "of": {"defect": "W on Ta's site"}, "method": {"name": "r²SCAN+rVV10 supercell at one k-point, searched from several starting structures in PBEsol, corrected for its size, and set against HSE06's band edges", "program": "VASP 6.6.1, with our DFT code for the band edges and the permittivity, and pydefect 0.10.1 for the correction"}, "notes": ["Charges from +1 to −1 were calculated, in a supercell of 48 atoms whose images lie 10.4 Å apart. There, at one mean-value k-point, away from Γ, VASP relaxed ten defect structures with PBEsol, and then, with r²SCAN+rVV10, the best at each charge that the defect held. A relaxation stops, often at its first step in the second functional, once it is predicted to gain under 4 meV more in the first or 8 meV in the second, and that gain is counted. One that runs out of steps may have up to 50 meV left. The size correction (after Kumagai and Oba) uses a static permittivity of 4.9.", "Where W has a partly filled d or f shell, its levels are less sure, since r²SCAN misplaces such a shell.", "Each charge's spin was chosen at a k-point that splits degenerate levels, and in PBEsol unless another came close there, so a higher one may be the true one. Only the nearest neighbours are listed, so longer bonds may be left out. HSE06 often makes so wide a gap too narrow, by a few tenths of an eV or, in the widest, by over 2 eV, so levels may lie further from one edge or both than is given, and one just inside the true gap may be missed. The edges' error also passes into the formation energies of charged states, and of those with a shallow or localised carrier.", "Spin–orbit coupling is left out, though it is strong in the 5d shell of W, so any level or spin that involves that shell is less sure.", "The remaining notes are on the crystal's structure and ground state.", "r²SCAN+rVV10 puts Cu's and Ag's filled d levels too high, so such a compound's gap is typically 0.6 to 1.1 eV too narrow, and can close."], "caution": "Some of these results are doubtful; see the notes after them.", "values": {"host_band_gap_eV": 2.78, "stable_charges": [1, 0, -1], "transition_levels": [{"charges": "+1/0", "above_valence_band_eV": 1.25, "below_conduction_band_eV": 1.53}, {"charges": "0/-1", "above_valence_band_eV": 2.37, "below_conduction_band_eV": 0.41}], "formation_energy_with_fermi_level_at_valence_band_top_eV": {"+1": 0.58, "0": 1.83, "-1": 4.2}, "formation_energy_with_fermi_level_in_mid_gap_eV": 1.83, "growth_for_these_energies": {"favours_the_defect": "most", "chemical_potentials_from_elements_at_0_K_eV": {"W": -2.59, "Ta": -3.72}, "in_equilibrium_with": ["the phases into which the crystal would decompose, in its place", "solid Ag₂S from the Materials Project", "solid AgTaS₃ from the Materials Project", "solid AgS₂ (structure by analogy)", "solid WS₂ from the Materials Project"]}, "unpaired_electrons": {"+1": 0, "0": 1, "-1": 2}, "capture_of_a_carrier": {"charge_before": 1, "captures": "electron", "zero_phonon_line_eV": 1.53, "relaxation_energy_eV": 0.07, "mean_phonon_energy_meV": null, "huang_rhys_factor": null, "classical_barrier_to_nonradiative_capture_eV": null, "emission_peak_if_radiative_eV": 1.45, "emission_width_at_300_K_eV": 0.14}}, "structure": {"cell": {"a": 6.015}, "sites": [["Ag", "3c", 0, 0.5, 0.5], ["Ta", "1b", 0.5, 0.5, 0.5], ["S", "4e", 0.2762, 0.2762, 0.2762]], "relaxed_in": "r²SCAN+rVV10", "starting_structure": "a calculated one, made by putting other elements into a structure from the Materials Project or the Crystallography Open Database and relaxing it with the learned potential PET-OMat"}, "ground_state": {"method": "r²SCAN+rVV10", "program": "our DFT code", "energy_above_hull_meV_per_atom": 34, "magnetic_order": "none"}, "notes_on_the_results": {"notes": ["Aligned by the mean electrostatic potential, HSE06's valence-band top lies 0.41 eV below r²SCAN+rVV10's, and its conduction-band bottom 0.36 eV above r²SCAN+rVV10's, whose gap is 2.01 eV with the supercell's settings. These values leave out spin–orbit coupling, which narrows the ground state's gap by 0.05 eV. Unless it is said below, a deep level stays put while those edges move, so its depth changes by that edge's shift.", "At a charge of +1, it has 4 S at 2.28 Å, where Ta had 4 S at 2.33 Å. At a charge of 0, with one unpaired electron and 83% of the atoms' spin on one W, it has 4 S at 2.31 Å, where Ta had 4 S at 2.33 Å. At a charge of −1, with two unpaired electrons and 81% of the atoms' spin on one W, it has 4 S at 2.35 Å, where Ta had 4 S at 2.33 Å.", "These energies put the crystal 34 meV per atom above its competing phases of other formulas, so it is taken as level with them, which narrows the chemical potentials' range or fixes them.", "At a charge of +1 the defect can capture an electron from the conduction-band bottom, which frees 1.53 eV. The atoms then move, by 0.7 amu^½ Å in mass-weighted distance, and give 0.07 eV to phonons, so the emission peaks at 1.45 eV. Of that relaxation, 0.03 eV is the correction for the cell's size, mostly for the ions' polarisation beyond it. The motion and its forces are only those within the cell. They relax too little within the cell for the phonons' energy to be told from noise, but by a classical estimate the band is 0.14 eV wide at half its height at 300 K. As it came, that energy is 45 meV, for a Huang–Rhys factor of 1.6, which is only for information. The two states' parabolas cross 7.4 eV up, which is the classical barrier to capture without light. Any error in HSE06's gap passes into these energies. This isn't the light of a transition within W's own d or f shells, which wasn't calculated. With so little relaxation the barrier can't be told from noise either. In our tests in GaN, this method's emission peaks were 0.15 to 0.9 eV too low."], "on_the_method": {"known_error": "Twenty donors' levels were 0.15 eV from measured ones on average, but the seven deeper than 0.1 eV were 0.4 off and the worst 1.4; formation energies were 0.5 eV off for Schottky and Frenkel pairs, nearly all in halides, and a like calculation of neutral oxygen vacancies was 0.8 eV off."}}, "run_times": {"this_property": ["Our DFT code, r²SCAN single point, 2 runs (8 atoms): 7 s (54 k-points) and 8 s (256 k-points) on 4 vCPUs (AMD EPYC).", "Our DFT code, r²SCAN single point with band energies, 3 runs (8 atoms, 54 k-points): from 7 s (bands at 6 k-points) to 11 s (bands at 4 k-points) on 4 vCPUs, summing to 26 s.", "Our DFT code, HSE06 single point with band energies (8 atoms, 54 k-points, bands at 2 k-points): 42 s on 16 vCPUs (AMD EPYC).", "Our DFT code, r²SCAN single point with band energies (8 atoms, 5×5×5 k-mesh, bands at 4 k-points): 6 s on 4 vCPUs (AMD EPYC).", "Our DFT code, r²SCAN DFPT Γ-point phonons, permittivity and Born charges with their ground state (8 atoms, 5×5×5 k-mesh, further k-points of its own for the field's response): 24 s on 16 vCPUs (AMD EPYC).", "pydefect, finite-size charge corrections, 11 runs: 2 to 3 s each on 4 vCPUs, summing to 30 s.", "Its runs, timed or not, include those on the perfect crystal, and any on an element, but not those behind its hull of competing phases."]}}